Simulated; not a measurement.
{"formula": "FeTaNbO6", "space_group": "P4_2nm", "property": "altermagnetism and spin splitting", "method": {"name": "r²SCAN+U (U = 2.5 eV on Fe)", "program": "dft", "known_error": "Its classing of a given order agreed with a second analysis for all 137 antiferromagnets in our tests, so it is as sure as the calculated order and structure."}, "notes": ["These values belong to the calculated collinear order, which may well not be the real one, and another order would have others.", "In the calculated order, spins are opposed in half of the Fe–Fe pairs at 4.77 Å and in half at 5.70 Å. The real crystal's pattern can be another.", "The values leave out spin–orbit coupling.", "The remaining notes are on the crystal's structure and ground state.", "In our tests on oxides, the gap in r²SCAN with a U missed measured ones by 0.5 eV on average, and was about as often too wide as too narrow.", "r²SCAN+U can choose the wrong magnetic order, or give one to a crystal that really has none."], "structure": {"cell": {"a": 4.773, "c": 9.19}, "sites": [["Fe", "2a", 0, 0, 0], ["Ta", "2a", 0, 0, 0.3318], ["Nb", "2a", 0, 0, 0.6706], ["O", "4c", 0.1887, 0.1887, 0.5], ["O", "4c", 0.2065, 0.2065, 0.1801], ["O", "4c", 0.2071, 0.2071, 0.821]], "relaxed_in": "r²SCAN+U (U = 2.5 eV on Fe)", "starting_structure": "a calculated one from the Alexandria database"}, "values": {"is_altermagnet": false, "largest_spin_moment_within_a_sphere_μB": 3.49, "best_other_order_less_best_altermagnet_meV_per_magnetic_atom": -4.6}, "ground_state": {"method": "r²SCAN+U", "program": "dft", "energy_above_hull_meV_per_atom": 12, "magnetic_order": "antiferromagnetic"}, "notes_on_the_results": {"notes": ["It isn't an altermagnet, since a translation takes one spin's atoms to the other's, which makes the two spins' bands the same at every k-point. Of the orders that were searched, the best altermagnet lies 4.6 meV per Fe higher. That compares the best order of each sort on the structure and k-points of the search's rougher runs, and so leaves out what each gains by relaxing."]}}